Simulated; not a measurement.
{"material": "amorphous Zn₆₀In₂₄W₁₆ oxide", "family": "amorphous oxide semiconductors", "design": {"base": "Zn", "second": "W", "second_percent": 16, "third": "In", "third_percent": 24, "fourth": null, "fourth_percent": 0}, "nominal_atomic_percent": {"In": 9.84, "O": 59.02, "W": 6.56, "Zn": 24.59}, "method": "One cell of this glass, which learned potentials quenched from the melt and DFT then relaxed. One cell's values scatter about the glass's. Springs kept the hot anions from pairing. So fast a quench leaves more disorder than a real glass has, and the composition may really crystallise or unmix. VASP then calculated the cells in r²SCAN+rVV10 at one k-point, without spin. A cell counts as relaxed if no force is over 0.15 eV/Å. A learned potential proposes how the ions follow a strain or a field, and directions in which it slides are pinned. That can leave one cell's modulus a fifth too high. The moduli are Voigt's averages, an upper bound. Neighbours are counted within 1.32 times the cation's usual distance to its three nearest anions, and their means are over the cations. The mean bond length averages each kind of bond's median. The formation energy is from the elements' crystals and molecules, whose runs had their own cutoff and k-meshes, with no correction. The electrons' responses are plain r²SCAN's. ε∞ is from our DFT code, by perturbation theory on a 3×3×3 mesh, with the cells as VASP had relaxed them. The ions' part of κ is VASP's, with Born charges from a finite field at one k-point. The spectrum is VASP's, of independent electrons on a 3×3×3 mesh, with the empty bands raised by HSE06's shift. Tauc's line is fitted where α is 30,000 to 200,000 per cm, and no gap is given where it ends well below the cells' lowest transitions. The index is at 633 nm, from our DFT code's ε∞, with that spectrum's dispersion.", "check_against_measurements": {"summary": "Against measurements on dense films and bulk glasses of oxides and oxynitrides, this method's mean error, and its root-mean-square error in a change, were: density 1% low and 5% (45 cases); Young's modulus 18% low and 21% (29 cases); index 1% high and 3% (34 cases); dielectric constant κ 3% low and 37% (76 cases); Tauc gap 13% low and 23% (31 cases, and 1 with no value). Over amorphous materials of all sorts, they were 1% high and 2% for 50 bond lengths, and 1% high and 13% for 53 coordination numbers. No formation energy or thermal conductivity was compared. Those cases had ε∞ from VASP's finite field at one k-point, so the index and κ with our DFT code's ε∞ haven't been compared with measurements.", "properties": {"density": {"bar": "met", "least_change_taken_as_resolved": "12%"}, "Young's modulus": {"bar": "missed, with an error in a change of 21% (23% among films), against a bar of 11% and 64% for predicting no change", "least_change_taken_as_resolved": "26%"}, "refractive index": {"bar": "missed, with an error in a change of 4.1% among films, against a bar of 3.5% and 19% for predicting no change", "least_change_taken_as_resolved": "7%"}, "dielectric constant κ": {"bar": "missed, with an error in a change of 37% (45% among films), against a bar of 15% and 90% for predicting no change", "least_change_taken_as_resolved": "57%"}, "mean bond length": {"bar": "missed, with an error in a change of 2.7% among films, against a bar of 2% and 22% for predicting no change", "least_change_taken_as_resolved": "4%"}, "mean coordination number": {"bar": "missed, with an error in a change of 13% (15% among films), against a bar of 10% and 69% for predicting no change", "least_change_taken_as_resolved": "17%"}}}, "atoms_in_the_cell": {"In": 10, "O": 58, "W": 6, "Zn": 25}, "density_g_per_cm3": 6.444, "youngs_modulus_gpa": 98.512, "mean_coordination": 4.829, "mean_bond_length_angstrom": 2.019, "formation_energy_ev_per_atom": -1.8, "static_dielectric_constant": 17.062, "refractive_index": 2.132, "bulk_modulus_gpa": 101.089, "shear_modulus_gpa": 36.825, "electronic_dielectric_constant": 4.322, "hse06_gap_between_levels_at_gamma_ev": 3.295, "failures": [], "structure_from_the_learned_potential": {"cubic_cell_side_angstrom": 10.788, "positions_angstrom": {"In": [[4.693, 0.241, 1.178], [7.24, 1.295, 6.79], [4.137, 2.175, 7.589], [1.364, 2.231, 5.849], [6.233, 4.684, 7.524], [2.686, 2.772, 2.426], [5.027, 7.801, 3.588], [3.212, 5.193, 8.492], [1.889, 7.784, 3.77], [5.157, 2.019, 4.491]], "O": [[4.593, 5.731, 6.799], [5.95, 8.499, 5.315], [6.793, 6.798, 7.987], [8.095, 1.59, 8.804], [3.405, 9.203, 4.215], [6.982, 0.121, 1.695], [1.377, 1.495, 3.668], [1.222, 4.238, 1.946], [9.58, 4.522, 10.676], [5.542, 0.594, 7.968], [1.723, 5.071, 10.005], [8.932, 0.03, 6.821], [3.457, 6.368, 4.095], [3.373, 10.007, 10.612], [9.802, 8.507, 7.702], [6.168, 6.052, 3.209], [0.382, 8.968, 2.725], [8.188, 4.127, 7.903], [2.614, 1.865, 0.524], [9.22, 9.096, 4.884], [7.037, 4.694, 10.732], [7.049, 7.303, 0.423], [6.322, 9.543, 10.196], [9.052, 3.757, 2.931], [0.845, 8.436, 5.746], [2.477, 7.396, 1.636], [4.796, 3.856, 8.909], [0.372, 2.174, 10.028], [5.239, 8.888, 1.755], [0.638, 0.227, 6.035], [2.762, 0.98, 8.726], [4.033, 1.106, 2.889], [0.94, 10.624, 0.833], [4.022, 8.933, 7.481], [6.316, 0.343, 5.115], [5.804, 2.92, 6.374], [8.449, 2.656, 5.618], [1.914, 6.508, 7.516], [6.582, 2.613, 3.01], [0.186, 6.497, 4.078], [10.154, 5.675, 7.377], [9.238, 0.869, 3.128], [4.078, 7.061, 9.675], [8.405, 2.208, 0.717], [2.701, 3.598, 6.85], [8.942, 9.385, 0.336], [3.977, 4.326, 1.3], [10.547, 2.734, 7.313], [9.227, 6.895, 9.812], [8.58, 5.291, 5.336], [7.796, 8.583, 2.786], [0.335, 10.631, 9.027], [8.977, 6.239, 1.99], [5.492, 1.681, 10.756], [0.192, 3.956, 5.193], [3.811, 3.606, 4.069], [1.053, 7.999, 9.828], [3.535, 1.061, 5.747]], "W": [[8.377, 5.912, 0.317], [9.407, 3.965, 6.368], [10.285, 9.617, 6.275], [7.338, 9.247, 1.106], [1.596, 0.845, 10.182], [8.248, 2.205, 2.456]], "Zn": [[3.406, 4.932, 5.474], [5.206, 3.55, 0.042], [5.95, 7.602, 9.561], [2.505, 5.593, 0.965], [1.135, 8.647, 0.886], [9.941, 1.19, 8.314], [4.582, 10.042, 5.888], [7.843, 5.366, 3.598], [5.275, 7.529, 6.833], [7.375, 9.634, 4.534], [0.041, 4.687, 3.381], [4.698, 4.961, 2.95], [9.669, 7.851, 3.303], [8.676, 6.856, 7.789], [0.569, 6.465, 6.062], [3.87, 8.162, 0.497], [10.157, 9.024, 9.599], [0.555, 3.815, 0.164], [2.572, 8.078, 8.502], [0.21, 0.148, 2.7], [6.682, 0.669, 9.681], [8.354, 3.247, 9.758], [0.448, 6.232, 9.018], [4.263, 10.242, 8.898], [2.719, 0.158, 4.093]]}}, "structure_relaxed_by_dft": {"cubic_cell_side_angstrom": 10.744, "positions_angstrom": {"In": [[4.673, 0.242, 1.171], [7.229, 1.294, 6.746], [4.128, 2.169, 7.567], [1.375, 2.236, 5.806], [6.217, 4.671, 7.477], [2.658, 2.771, 2.401], [5.017, 7.782, 3.579], [3.206, 5.174, 8.464], [1.885, 7.759, 3.773], [5.119, 2.018, 4.461]], "O": [[4.575, 5.711, 6.771], [5.938, 8.475, 5.305], [6.767, 6.771, 7.956], [8.074, 1.567, 8.754], [3.404, 9.176, 4.202], [6.936, 0.155, 1.696], [1.344, 1.509, 3.637], [1.193, 4.218, 1.92], [9.556, 4.51, 10.638], [5.539, 0.573, 7.901], [1.727, 5.03, 9.963], [8.93, 0.053, 6.772], [3.45, 6.35, 4.094], [3.325, 9.979, 10.569], [9.751, 8.478, 7.68], [6.148, 6.034, 3.193], [0.383, 8.933, 2.73], [8.155, 4.106, 7.886], [2.584, 1.895, 0.485], [9.215, 9.045, 4.866], [6.992, 4.689, 10.695], [7.028, 7.289, 0.455], [6.278, 9.516, 10.157], [8.995, 3.706, 2.908], [0.881, 8.393, 5.743], [2.482, 7.366, 1.653], [4.79, 3.838, 8.871], [0.339, 2.119, 9.952], [5.217, 8.86, 1.745], [0.678, 0.235, 5.984], [2.767, 0.958, 8.662], [3.988, 1.105, 2.863], [0.929, 10.586, 0.84], [3.986, 8.904, 7.455], [6.306, 0.359, 5.06], [5.785, 2.913, 6.335], [8.417, 2.66, 5.579], [1.908, 6.477, 7.485], [6.502, 2.634, 2.958], [0.201, 6.466, 4.065], [10.119, 5.638, 7.37], [9.155, 0.838, 3.143], [4.065, 7.014, 9.635], [8.392, 2.176, 0.686], [2.678, 3.589, 6.844], [8.9, 9.372, 0.346], [3.952, 4.305, 1.31], [10.523, 2.737, 7.283], [9.192, 6.881, 9.788], [8.555, 5.302, 5.327], [7.76, 8.558, 2.791], [0.375, 10.537, 8.957], [8.967, 6.217, 2.01], [5.437, 1.671, 10.676], [0.208, 3.965, 5.172], [3.751, 3.588, 4.065], [1.05, 7.95, 9.809], [3.521, 1.067, 5.714]], "W": [[8.351, 5.877, 0.334], [9.383, 3.957, 6.354], [10.281, 9.58, 6.259], [7.294, 9.214, 1.117], [1.605, 0.805, 10.127], [8.17, 2.161, 2.427]], "Zn": [[3.365, 4.925, 5.464], [5.189, 3.551, 0.05], [5.936, 7.542, 9.543], [2.474, 5.574, 0.966], [1.125, 8.61, 0.9], [9.926, 1.177, 8.276], [4.573, 10.017, 5.868], [7.813, 5.329, 3.593], [5.245, 7.509, 6.815], [7.38, 9.605, 4.538], [0.01, 4.667, 3.346], [4.667, 4.943, 2.964], [9.627, 7.802, 3.299], [8.644, 6.84, 7.755], [0.58, 6.407, 6.032], [3.847, 8.124, 0.486], [10.102, 8.971, 9.575], [0.565, 3.752, 0.135], [2.528, 8.067, 8.452], [0.18, 0.151, 2.696], [6.671, 0.665, 9.636], [8.346, 3.222, 9.711], [0.437, 6.192, 8.997], [4.272, 10.197, 8.873], [2.675, 0.155, 4.072]]}}, "run_times": ["r²SCAN response to a field in our DFT code, 4 runs (99 to 103 atoms): 33 to 34 s each on one H100."]}